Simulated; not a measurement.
{"formula": "La4CuGa", "space_group": "P2_1/m", "property": "Bader charges", "method": {"name": "r²SCAN, with Bader's analysis of the density", "program": "our DFT code", "known_error": "In our tests on over 100 crystals, our DFT code's and VASP's mean charges of an element differed by 0.01 e in the median, and by about 0.3 e at most, in perchlorates, where our DFT code's match a calculation with all the electrons."}, "notes": ["Sites are numbered by element in the order of the structure's list, and are given only where an element's atoms differ by 0.05 e or more.", "A Bader charge is not an oxidation state: in a salt it's usually smaller, and in an alloy it also counts how the atoms share the space.", "Our own script averages the atoms' charges, and gives any maximum of the density on a bond between two like atoms of a non-metal or metalloid to those atoms.", "Electrons between the atoms, as in an electride, count as an atom's unless the density has a maximum there."], "values": {"mean_charges_e": {"La": 0.8, "Cu": -1.54, "Ga": -1.68}, "charges_of_unlike_sites_e": {"La1": 0.94, "La2": 0.68, "La3": 0.8}, "mean_basin_volumes_Å3": {"La": 27.9, "Cu": 28.9, "Ga": 32.2}}, "structure": {"cell": {"a": 5.344, "b": 7.369, "c": 8.881, "beta": 98.98}, "sites": [["La", "2e", 0.1664, 0.25, 0.0501], ["La", "2e", 0.791, 0.25, 0.6192], ["La", "4f", 0.3282, 0.5201, 0.7197], ["Cu", "2e", 0.649, 0.25, 0.9455], ["Ga", "2e", 0.2252, 0.25, 0.4126]], "relaxed_in": "r²SCAN", "starting_structure": "a calculated one from the Alexandria database"}, "ground_state": {"method": "r²SCAN", "program": "our DFT code", "energy_above_hull_meV_per_atom": 45, "magnetic_order": "none"}, "run_times": {"this_property": ["Our DFT code, r²SCAN single point with Bader charges (12 atoms, 270 k-points): 25 s on 16 vCPUs (AMD EPYC)."]}}